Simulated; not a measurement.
{"formula": "TlBeF3", "space_group": "Pnma", "property": "Bader charges", "method": {"name": "r²SCAN, with Bader's analysis of the density", "program": "our DFT code", "known_error": "In our tests on over 100 crystals, our DFT code's and VASP's mean charges of an element differed by 0.01 e in the median, and by about 0.3 e at most, in perchlorates, where our DFT code's match a calculation with all the electrons."}, "notes": ["A Bader charge is not an oxidation state: in a salt it's usually smaller, and in an alloy it also counts how the atoms share the space.", "Our own script averages the atoms' charges, and gives any maximum of the density on a bond between two like atoms of a non-metal or metalloid to those atoms.", "The values leave out spin–orbit coupling.", "The remaining notes are on the crystal's structure and ground state.", "Without spin–orbit coupling, the gap in r²SCAN of a halide of Tl or Pb is typically about 10% too narrow.", "With spin–orbit coupling a gap in r²SCAN is usually too narrow, so it needn't be nearer the real one than the gap without."], "values": {"mean_charges_e": {"Tl": 0.89, "Be": 1.78, "F": -0.89}, "mean_basin_volumes_Å3": {"Tl": 29.2, "Be": 1.3, "F": 15.5}}, "structure": {"cell": {"a": 4.628, "b": 5.846, "c": 11.444}, "sites": [["Tl", "4c", 0.2294, 0.25, 0.1098], ["Be", "4c", 0.3208, 0.25, 0.8283], ["F", "4c", 0.1519, 0.25, 0.7083], ["F", "8d", 0.242, 0.5344, 0.3983]], "relaxed_in": "r²SCAN", "starting_structure": "a calculated one from the Alexandria database"}, "ground_state": {"method": "r²SCAN", "program": "our DFT code", "energy_above_hull_meV_per_atom": 0, "magnetic_order": "none"}, "run_times": {"this_property": ["Our DFT code, r²SCAN single point with Bader charges (20 atoms, 140 k-points): 46 s on 4 vCPUs (Intel Xeon)."]}}